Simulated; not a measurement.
{"formula": "Bi7O5F11", "space_group": "C2", "property": "surface energy and band edges", "of": {"face": "(3 1 0)", "terminations": ["2 F, with BiF (out of Bi2OF) at 1.06 Å, F at 1.39 Å, half a plane of F at 1.66 Å, Bi (out of BiF) at 1.84 Å, O at 2.27 Å, BiO (out of Bi2O) at 2.46 Å, BiO at 3.10 Å and 2 F at 3.49 Å beneath it as cut", "F, with Bi (out of Bi2O) at 0.82 Å, F at 1.08 Å, F (out of BiF) at 1.32 Å, half a plane of F at 1.59 Å, BiO (out of Bi2OF) at 2.17 Å, F at 2.53 Å, F at 2.67 Å, BiO at 3.03 Å and F at 3.49 Å beneath it as cut"]}, "method": {"name": "r²SCAN on a slab", "program": "dft"}, "notes": ["The cut isn't flat, but goes round some atoms.", "The slab's two sides differ, so its energy and stress are their means, and any pair of numbers is in the order of the terminations.", "The slab is bare and stoichiometric. A learned potential (PET-OMat) chose its cut.", "The values leave out spin–orbit coupling.", "The remaining notes are on the crystal's structure and ground state.", "With spin–orbit coupling a gap in r²SCAN is usually too narrow, so it needn't be nearer the real one than the gap without."], "caution": "Some of these results are doubtful; see the notes after them.", "structure": {"cell": {"a": 13.547, "b": 5.536, "c": 9.178, "beta": 95.73}, "sites": [["Bi", "2a", 0, 0, 0], ["Bi", "4c", 0.0693, 0.6078, 0.7119], ["Bi", "4c", 0.1251, 0.0232, 0.4206], ["Bi", "4c", 0.193, 0.5953, 0.1392], ["O", "2b", 0, 0.8096, 0.5], ["O", "4c", 0.0573, 0.8233, 0.2257], ["O", "4c", 0.107, 0.7295, 0.9499], ["F", "2b", 0, 0.3037, 0.5], ["F", "4c", 0.0578, 0.3321, 0.2169], ["F", "4c", 0.1418, 0.972, 0.6918], ["F", "4c", 0.179, 0.2434, 0.981], ["F", "4c", 0.1894, 0.6587, 0.4643], ["F", "4c", 0.2439, 0.9671, 0.2419]], "relaxed_in": "r²SCAN", "starting_structure": "a measured one from the Crystallography Open Database", "slab": {"atoms": 115, "thickness_A": 17.4, "surface_cell": {"a": 9.18, "b": 10.72, "gamma": 86.4}}}, "values": {"mean_surface_energy_J_per_m2": null, "ionisation_energy_eV": null, "electron_affinity_eV": null}, "ground_state": {"method": "r²SCAN", "program": "dft", "energy_above_hull_meV_per_atom": 0, "magnetic_order": "none"}, "notes_on_the_results": {"notes": ["As cut, the slab has an electric field inside, from a polar cut or from charge that passes between its sides, and it wasn't relaxed. Another termination of this face needn't have one. Such a field tilts a slab's levels, and makes its energy depend on its thickness. So its figures are unreliable, and none is given as a value.", "The cut breaks 18.3 Bi–F (2.43 to 2.80 Å) bonds per nm², besides 3.1 Bi–F (2.73 Å) contacts, for the two new faces together.", "The remaining notes are on the crystal's structure and ground state.", "Without spin–orbit coupling, a wide gap in r²SCAN of an oxide of Bi is typically within about 10% of the measured edge of absorption."], "on_the_method": {"known_error": "None applies, since it gives no value."}}, "run_times": {"this_property": ["The learned potential PET-OMat, first guess at the structure, which DFT may not use (23 atoms): 11 s on 4 vCPUs (AMD EPYC).", "The learned potential PET-OMat, screening and relaxations of candidate slabs, 6 runs: from 69 s (at most 128 atoms, 1 face) to 11 min (at most 128 atoms, 18 faces) on 16 vCPUs (AMD EPYC), summing to 21 min.", "r²SCAN single point, 11 runs: from 12 s (23 atoms, 54 k-points) to 7.8 min (92 atoms, 50 k-points, cell with vacuum) on 16 vCPUs (AMD EPYC), summing to 19 min.", "r²SCAN single point, 5 runs: from 23 s (23 atoms, 48 k-points) to 41 s (46 atoms, 6 k-points, cell with vacuum) on 4 vCPUs (AMD EPYC), summing to 2.7 min.", "r²SCAN relaxation in a fixed cell, 2 runs (6 k-points, cell with vacuum): 21 s (46 atoms, 6 steps) and 35 s (69 atoms, 5 steps) on 16 vCPUs (AMD EPYC).", "r²SCAN single point with band energies (69 atoms, 12 k-points, bands at 18 k-points, cell with vacuum): 77 s on 16 vCPUs (AMD EPYC).", "r²SCAN single point with band energies, 2 runs (23 atoms, bands at 1 k-point): 14 s (24 k-points) and 16 s (30 k-points) on 4 vCPUs (AMD EPYC).", "HSE06 single point with band energies (23 atoms, 24 k-points, bands at 5 k-points): 61 s on 16 vCPUs (AMD EPYC).", "HSE06 single point (46 atoms, 6 k-points, cell with vacuum): 84 s on 16 vCPUs (AMD EPYC).", "Together these used 12 vCPU-hours.", "These runs were for 7 cuts of its faces together."]}}